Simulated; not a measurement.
{"formula": "Ba2LaIn2Sb4", "space_group": "C2/m", "property": "orbital make-up of the electronic states", "method": {"name": "r²SCAN+rVV10, with Löwdin's projections of the states", "program": "our DFT code", "known_error": "In our tests on 61 crystals, our DFT code and VASP agreed within 0.05 eV on a centre and 1 point on a share nine times in ten, but another choice of orbitals often changes a share by 10 to 60% of itself, and typically moves a centre by 0.1 eV, or by 0.3 for an early metal's d and 0.7 for a metal's p."}, "notes": ["Our DFT code projects the states on free atoms' orbitals, made orthogonal by Löwdin's method, and our own script averages over energy, so counts and shares are approximate.", "A shell's centre is the mean energy of the middle 80% of its filled states, over all its element's atoms, and its marks are the means around their 10% and 90% points. Its count includes its share of the bonds, so a formally empty shell has one too.", "Densities of states are of both spins, and are converged to about 5%, except beside narrow peaks and in dips. Those at the Fermi level are averaged over about 0.1 eV, so beside a steep edge they take in its tail.", "The rest of the states lies in shells that aren't named, such as most elements' outer s, or in no orbital, as between the atoms. Most metals' empty p shells aren't projected on, so their neighbours' counts and shares take in part of that weight.", "The empty d shell of Ba is projected on for the shares, and not for the counts.", "The d shells of Ba and La are wide enough to take in part of the neighbours' states, so their weight in the filled states and at the Fermi level can be too high.", "The f shell of La is empty in the free atom, so its count is mixed in from other states, and its weight in the filled states and at the Fermi level depends much on the projection.", "These states are calculated without spin–orbit coupling, which would split Ba 5p, In 5p and Sb 5p."], "values": {"filled_shells": {"Ba 5p": {"electrons_per_atom": 6.0, "centre_eV": -14.69, "lower_mark_eV": -14.9, "upper_mark_eV": -14.5}, "La 5d": {"electrons_per_atom": 2.0, "centre_eV": null, "lower_mark_eV": null, "upper_mark_eV": -1.1}, "La 4f": {"electrons_per_atom": 0.2, "centre_eV": -1.72, "lower_mark_eV": -4.4, "upper_mark_eV": -0.5}, "In 5s": {"electrons_per_atom": 1.2, "centre_eV": -6.19, "lower_mark_eV": -10.5, "upper_mark_eV": -1.3}, "In 5p": {"electrons_per_atom": 1.9, "centre_eV": null, "lower_mark_eV": null, "upper_mark_eV": -2.0}, "Sb 5s": {"electrons_per_atom": 1.6, "centre_eV": -9.53, "lower_mark_eV": -10.7, "upper_mark_eV": -6.0}, "Sb 5p": {"electrons_per_atom": 4.0, "centre_eV": -2.76, "lower_mark_eV": -5.1, "upper_mark_eV": -1.4}}, "states_at_the_fermi_level_per_eV_per_atom": 0.38, "mean_states_per_eV_per_atom_in_ranges_from_the_fermi_level": {"−1.5 to 0 eV": 0.24, "−0.3 to 0 eV": 0.2, "0 to 0.3 eV": 0.47, "0 to 1.5 eV": 0.9}, "shares_at_the_fermi_level_percent": {"Ba 5d": 22, "La 5d": 20, "In 5s": 19, "Sb 5p": 19, "In 5p": 9, "Sb 5s": 2, "La 4f": 2, "the rest": 7}, "states_at_the_fermi_level_per_eV_per_atom_of_its_element": {"Ba 5d": 0.38, "La 5d": 0.67, "La 4f": 0.062, "In 5s": 0.32, "In 5p": 0.15, "Sb 5s": 0.016, "Sb 5p": 0.16}}, "structure": {"cell": {"a": 16.926, "b": 4.784, "c": 8.197, "beta": 109.47}, "sites": [["Ba", "4i", 0.1277, 0, 0.5701], ["La", "2a", 0, 0, 0], ["In", "4i", 0.3293, 0, 0.0058], ["Sb", "4i", 0.2087, 0, 0.2088], ["Sb", "4i", 0.4898, 0, 0.2654]], "relaxed_in": "r²SCAN+rVV10", "starting_structure": "a calculated one from the Alexandria database"}, "ground_state": {"method": "r²SCAN+rVV10", "program": "our DFT code", "energy_above_hull_meV_per_atom": 54, "magnetic_order": "none"}, "notes_on_the_results": {"notes": ["Part of La 5d lies far down, among the s bands, which pull its lower mark down to −8.5 eV, and can pull its centre too, which comes out at −3.09 eV, so neither is given as a value.", "Part of In 5p lies far down, among the s bands, which pull its lower mark down to −10.1 eV, and can pull its centre too, which comes out at −4.76 eV, so neither is given as a value.", "Energies are from the Fermi level, and states are counted down to −12 eV, or −17 for Ba 5p, La 5d, In 5s, In 5p, Sb 5s and Sb 5p. A shell may have gaps between its marks, so its centre is a mean and needn't be a level. Weight in a distant band can pull a mark far out, and the centre too.", "Within 1.5 eV of the Fermi level the density of states, per eV and atom and averaged over about 0.1 eV, is highest (2.07) at the upper end of that range. Within 1.5 eV of the Fermi level it is lowest (0.084) at −0.35 eV."]}, "run_times": {"this_property": ["Our DFT code, r²SCAN+rVV10 single point with density of states, 2 runs (9 atoms, 320 k-points, 1,764-point k-mesh for the density of states): 74 to 81 s each on 16 vCPUs (AMD EPYC).", "Of these, the runs added for the analysis of the shells (methods run: r²SCAN+rVV10) used 20 vCPU-minutes.", "Of these, the runs added for the analysis of the Fermi level (methods run: r²SCAN+rVV10) used 22 vCPU-minutes.", "A calculation may also rest on runs that weren't added for it."]}}